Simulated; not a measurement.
{"formula": "Fr2EuAgF6", "space_group": "Fm-3m", "property": "Mössbauer parameters", "of": {"nucleus": "151Eu"}, "method": {"name": "r²SCAN", "program": "dft", "known_error": "In our tests its isomer shifts missed 26 measured ones by 1.3 mm/s on average, of a range of 14."}, "notes": ["The parameters are for atoms at rest. Velocities are for the γ ray of 21.54 keV. The coupling is eQVzz, for the ground level's tabulated quadrupole moment Q of +903 mb (Stone, IAEA, INDC(NDS)-0833, 2021).", "The isomer shift is against EuF₃, from the density at the nucleus by a straight line that is fitted to the measured shifts of 26 sites. It spreads the shifts of Eu(II) about half as widely again as they are measured. For Eu(III) it has held only in oxides and a fluoride. Beside Cl and Br, r²SCAN left that ion partly divalent, and its shift 4 mm/s too low. We haven't compared this nucleus's calculated couplings with measured ones.", "Spin–orbit coupling is left out, which can move the gradients at and beside Eu. In our tests it moved some heavy elements' by next to nothing, and Bi's in Bi₂Se₃ by over half.", "The gradients are those of the magnetic state, whose order, uneven filling of the orbitals or slight distortion can give a site a gradient or an asymmetry that the structure's symmetry forbids.", "The line was fitted to shifts from −13.6 to +0.8 mm/s, so one outside that range may be further off.", "The remaining notes are on the crystal's structure and ground state.", "Nearly all the compounds of Fr from which the hull is built are copies of like elements' compounds, so a missing competing phase is likelier than usual.", "r²SCAN puts Eu's filled 4f levels too high, which narrows the gap of a compound of divalent Eu or closes it, and its volume can be 5% too small. It also binds trivalent Eu too weakly, by about 0.6 eV for each Eu atom beyond its usual error, in our test against measurement.", "Beside the open 4f shell of trivalent Ce, Eu or Yb, the gap in r²SCAN usually opens at the 4f levels, and was 4 to 8 times too narrow in our tests on five oxides.", "r²SCAN can choose the wrong magnetic order, or give one to a crystal that really has none."], "caution": "The crystal's structure or ground state is in some doubt; see the notes after the results.", "values": {"sites": {"Eu": {"isomer_shift_mm_per_s": 1.0, "quadrupole_coupling_mm_per_s": null}}}, "structure": {"cell": {"a": 9.35}, "sites": [["Fr", "8c", 0.25, 0.25, 0.25], ["Ag", "4a", 0, 0, 0], ["Eu", "4b", 0.5, 0.5, 0.5], ["F", "24e", 0.2608, 0, 0]], "relaxed_in": "r²SCAN", "starting_structure": "a guess, made by putting other elements into another crystal's structure, with its cell estimated from like compounds, by learned potentials and a fit to DFT's volumes"}, "ground_state": {"method": "r²SCAN", "program": "dft", "energy_above_hull_meV_per_atom": 0, "magnetic_order": "antiferromagnetic", "kind_of_order_is_decided_in_this_method": false}, "notes_on_the_results": {"notes": ["At Eu the calculation gives a quadrupole coupling eQVzz of +3.13 mm/s, from Vzz = +2.49 along ⟨111⟩ and η = 0.04, with Vzz in 10²¹ V/m².", "No quadrupole coupling is given as a value, since the f shell isn't half full, and this calculation can't be relied on for which of its orbitals are filled.", "No hyperfine field is given, since in our tests at Eu and Gd its contact part was 3 to 8 times the whole measured field.", "The structure's symmetry would allow no gradient at Eu, but the magnetic order, or a distortion too slight to be shown, breaks that symmetry.", "The remaining notes are on the crystal's structure and ground state.", "Its Eu has a moment of about 6 μB, which marks it as trivalent, or nearly so. The real trivalent ion has no moment in its ground state, since its orbital moment, which is left out here, cancels its spin. r²SCAN also puts its one empty majority-spin 4f level at or just above the Fermi level, which closes any real gap or makes it far too narrow.", "The magnetic order is undecided, since the lowest states are too close to rank with confidence.", "A distortion to a lower symmetry strains the crystal by up to 0.4% and shifts atoms by up to 0.03 Å, which is averaged out in the structure that is given."]}, "run_times": {"this_property": ["r²SCAN single point with electric field gradients (20 atoms, 96 k-points, spin-polarised): 24 s on 16 vCPUs (AMD EPYC)."]}}